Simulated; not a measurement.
{"what": "Modifying a surface, as before an etch: N replaced by 2 O, on bare VN(100)", "coverage": "8 exchanges in the cell, which is 11.9 per nm², or 1 for each (1×1) cell of the unreconstructed face", "series": "The coverage changes, through 1, 2, 4, 6 and 8 in the cell.", "method": "Plane-wave PAW DFT in our DFT code, with a smooth cutoff centred on 570 eV, a shifted 4×4 mesh, a dipole correction, and Gaussian smearing of 0.2 eV, extrapolated to zero. Slabs and gases were relaxed in r²SCAN+rVV10. RPBE and rev-vdW-DF2 are single points on the r²SCAN+rVV10 structures and lattice, and of those only rev-vdW-DF2 has dispersion. The cell keeps the untreated lattice, so a modified layer can be strained. Energies have no zero-point, thermal or spin–orbit terms, and none is a barrier. Each slab's energy had a search for lower electronic states, spin-polarised ones included. Each gas is the lowest of a few shapes, in each functional's own lowest spin, which needn't be the measured ground state.", "starting_surface": "V₃₂N₃₂, over 67.0 Å². The slab was cut from the bulk crystal, with 4 atomic layers. The lowest 2 are held at the bulk's places.", "search": "Basin hopping with short anneals, on the learned potentials PET-MAD-XS and PET-MAD-S (1.6), which have no spin, tried 23,610 structures, with the added atoms on the surface, in its bonds and beneath it. From the lowest, 400 more were tried on another learned potential. The lowest structures on like materials and at a neighbouring coverage (after a further search) were also tried here, first on a learned potential. The surface's own atoms could move, but none was added or lost beyond the exchange, which fixes only the net composition. A structure didn't count if a molecule had come off, if two like added atoms had bonded, if one lay among the held atoms, or if it stood over 6 Å above the starting top. DFT calculated 23 of them and relaxed 16, with PET-MAD-S choosing the optimiser's steps. The lowest in this cell needn't be the real surface's form, nor one that it can reach.", "known_errors": "This surface's values haven't been checked against measurements. On elemental metals, r²SCAN+rVV10 overbound 14 measured adatoms by a mean 12% of their bonds (0.41 eV), and RPBE erred by 5%. Against nine measured enthalpies of reactions among main-group gases, the bare electronic energies were off by a mean 2% (0.16 eV) in r²SCAN+rVV10, 8% in RPBE, 5% in rev-vdW-DF2 and 2% in HSE06. Against four of tungsten's fluorides, which also lack spin–orbit coupling, r²SCAN+rVV10 overbound by a mean 7% (0.9 eV). Removal energies haven't been checked against measurements, and aren't etch rates. They can jump by several eV between coverages, with how well the hole heals. Of about 1,600 whose remaining atoms another calculation also reached, a fifth were over 10% lower with the rest in its lowest known form. RPBE's removal energies can be far below the others'. In one test each on Si, TiN and HfO₂, relaxing the slabs in RPBE at its own volume raised them by 1, 5 and 19% (up to 0.65 eV), which closed under a fifth of that difference. A second search, twice as hard and from another seed, ended over 0.05 eV a cell above or below the first in 3 of 78 plain overlayers, and in 33 of 76 rebuilt layers. Those 33 differed by a median 3% of the mean reaction energy (0.04 eV), and four by over 10%. On the same structures and one k-point, VASP differed from our DFT code by a mean 0.7% in both 173 reaction energies (0.01 eV) and 100 removal energies (0.03 eV). Lower structures can still have been missed. A rebuilt layer's shift of levels depends on the structure that its search ended in, which all the methods share. In 76 such layers a second search moved it by a mean 22% (0.24 eV) in r²SCAN+rVV10, and by up to 2 eV, with a change of sign. It moved 78 plain overlayers' shifts by a mean 4%, and seven of those by 0.05 to 0.5 eV. ", "doubts": ["Some of these results are doubtful; see the notes after them."], "lowest_structure_in_r²SCAN+rVV10": "Back bonds broken in the cell, besides those of the atoms that were exchanged: 5. Added atoms that lie beneath a neighbour: 6. Atoms other than H, N, O, S and halogens that lie over 1.2 Å from the starting places that they best match: 4 V (up to 3.3 Å; 3 lifted by over 1.5 Å, and at most 2.7).", "reaction_energies_eV (negative is downhill)": [{"reaction": "N(surface) + 2 H₂O(g) → 2 O(surface) + NH₃(g) + 1/2 H₂(g)", "mean_from_the_starting_surface": {"r²SCAN+rVV10": -1.66, "RPBE": -1.09, "rev-vdW-DF2": -1.19}, "methods_on_its_sign": "they agree", "mean_from_6_to_8_in_the_cell": {"r²SCAN+rVV10": -1.59, "RPBE": -1.21, "rev-vdW-DF2": -1.1}}, {"reaction": "N(surface) + O₂(g) → 2 O(surface) + 1/2 N₂(g)", "mean_from_the_starting_surface": {"r²SCAN+rVV10": -5.64, "RPBE": -5.01, "rev-vdW-DF2": -5.2}, "methods_on_its_sign": "they agree"}], "taking_off_an_atom": {"about": "The energy to take one atom of the surface into the gas, alone or with ligands from within 5 Å. PET-MAD-S ranked up to 12 unlike atoms that have enough within that reach, mostly with only their own and the nearest others, and DFT relaxed what the easiest of those left behind. That had no further search, so each value is an upper bound on its reaction's energy in this cell. A lone atom was taken from a modified site. Bonds and moves are net changes, since a like atom can drop into the hole. Only these products were tried.", "from_this_surface": [{"leaves_as": "VO(g)", "its_unpaired_electrons_in_r²SCAN+rVV10": 3, "energy_eV": {"r²SCAN+rVV10": 6.6, "RPBE": 5.31, "rev-vdW-DF2": 6.17}, "methods_on_the_sign": "they agree", "bonds_cut": {"V–O": 3}, "its_ligands": "It had 1 of its 1 ligand already.", "atoms_tried": 8, "largest_move_of_the_rest_Å": 0.39, "doubts": ["Some of these results are doubtful; see the notes after them."], "notes_on_the_results": {"doubts": ["In r²SCAN+rVV10 the program warned of: unconfirmed state.", "In RPBE the program warned of: unconfirmed state.", "In rev-vdW-DF2 the program warned of: unconfirmed state."]}}, {"leaves_as": "VO₂(g)", "its_unpaired_electrons_in_r²SCAN+rVV10": 1, "energy_eV": {"r²SCAN+rVV10": 7.0, "RPBE": 5.47, "rev-vdW-DF2": 6.53}, "methods_on_the_sign": "they agree", "bonds_cut": {"V–O": 3}, "its_ligands": "It had 2 of its 2 ligands already.", "atoms_tried": 8, "largest_move_of_the_rest_Å": 0.54, "doubts": ["Some of these results are doubtful; see the notes after them."], "notes_on_the_results": {"doubts": ["In r²SCAN+rVV10 the program warned of: unconfirmed state.", "In RPBE the program warned of: unconfirmed state.", "In rev-vdW-DF2 the program warned of: unconfirmed state."]}}, {"leaves_as": "NO(g)", "its_unpaired_electrons_in_r²SCAN+rVV10": 1, "energy_eV": {"r²SCAN+rVV10": 8.14, "RPBE": 6.87, "rev-vdW-DF2": 7.58}, "methods_on_the_sign": "they agree", "bonds_cut": {"V–N": 4, "V–O": 2}, "net_bonds_gained_by_the_rest": {"V–V": 1, "V–O": 1}, "its_ligands": "It had none of its 1 ligand, and took 1 from other atoms.", "atoms_tried": 1, "largest_move_of_the_rest_Å": 1.06, "doubts": ["Some of these results are doubtful; see the notes after them."], "notes_on_the_results": {"doubts": ["In r²SCAN+rVV10 the program warned of: unconfirmed state.", "In RPBE the program warned of: unconfirmed state.", "In rev-vdW-DF2 the program warned of: unconfirmed state."]}}], "from_the_starting_surface": [{"leaves_as": "V(g)", "its_unpaired_electrons_in_r²SCAN+rVV10": 5, "energy_eV": {"r²SCAN+rVV10": 7.63, "RPBE": 6.79, "rev-vdW-DF2": 8.02}, "methods_on_the_sign": "they agree", "bonds_cut": {"V–N": 5}, "atoms_tried": 1, "largest_move_of_the_rest_Å": 0.19, "doubts": ["Some of these results are doubtful; see the notes after them."], "with_the_rest_in_its_lowest_known_form": {"about": "Another calculation reached a lower structure of the remaining atoms, by taking VBr₄ off the surface with added Br (4 in the cell). Getting there from this one may take several hops, which weren't calculated, or only another order of the spins.", "energy_eV": {"r²SCAN+rVV10": 7.47, "RPBE": 6.84, "rev-vdW-DF2": 8.05}, "doubts": ["Some of these results are doubtful; see the notes after them."], "notes_on_the_results": {"doubts": ["It's magnetic in r²SCAN+rVV10 (34.9 μB over all atoms) but hardly or not at all in rev-vdW-DF2, so that may be r²SCAN's known excess of magnetism.", "In r²SCAN+rVV10 the program warned of: unconfirmed state.", "In RPBE the program warned of: unconfirmed state.", "In rev-vdW-DF2 the program warned of: unconfirmed state."]}}, "notes_on_the_results": {"doubts": ["It's magnetic in r²SCAN+rVV10 (34.2 μB over all atoms) but hardly or not at all in rev-vdW-DF2, so that may be r²SCAN's known excess of magnetism.", "In r²SCAN+rVV10 the program warned of: unconfirmed state.", "In RPBE the program warned of: unconfirmed state.", "In rev-vdW-DF2 the program warned of: unconfirmed state."]}}]}, "the_modified_layer": {"about": "All in r²SCAN+rVV10, as means over each group. For the surface's own atoms, two numbers are the values before and after the modification. Bonds are judged by distance. A back bond joins two of the starting surface's atoms, other than H and terminal groups, and counts as broken once it's 25% longer or another atom has gone into it. ICOHP (more negative for a stronger covalent bond, and not a bond energy) and the bond order ICOBI come from our DFT code's own, still provisional projection, and compare only between bonds of the same elements. Bader's charges are left out where their basins are in doubt. Löwdin's depend on the projection, and show only trends.", "added_atoms": [{"atoms": "5 O, bonded to 3 V, with at least one of those over 0.6 Å above it", "height_over_those_Å": 0.34, "Bader_charge_e": -1.17, "Löwdin_charge_e": -0.73, "O–V": {"length_Å": 1.92, "range_Å": [1.82, 2.1], "ICOHP_eV": -4.1, "ICOBI": 0.59}}, {"atoms": "4 O, bonded to 2 V", "height_over_those_Å": 0.63, "Bader_charge_e": -1.03, "Löwdin_charge_e": -0.63, "O–V": {"length_Å": 1.785, "range_Å": [1.7, 1.97], "ICOHP_eV": -5.91, "ICOBI": 0.93}}, {"atoms": "2 O, bonded to 4 V", "height_over_those_Å": 0.33, "Bader_charge_e": -1.26, "Löwdin_charge_e": -0.8, "O–V": {"length_Å": 2.055, "range_Å": [1.95, 2.19], "ICOHP_eV": -3.01, "ICOBI": 0.41}}, {"atoms": "2 O, bonded to 1 V", "height_over_those_Å": 1.56, "Bader_charge_e": -0.74, "Löwdin_charge_e": -0.41, "O–V": {"length_Å": 1.574, "ICOHP_eV": -10.96, "ICOBI": 2.07}}, {"atoms": "1 O, bonded to 3 V", "height_over_those_Å": 0.52, "Bader_charge_e": -1.19, "Löwdin_charge_e": -0.73, "O–V": {"length_Å": 1.926, "range_Å": [1.88, 1.98], "ICOHP_eV": -4.09, "ICOBI": 0.59}}, {"atoms": "1 O, bonded to 5 V", "height_over_those_Å": 0.29, "Bader_charge_e": -1.33, "Löwdin_charge_e": -0.87, "O–V": {"length_Å": 2.167, "range_Å": [2.05, 2.23], "ICOHP_eV": -2.3, "ICOBI": 0.3}}, {"atoms": "1 O, bonded to 4 V, with at least one of those over 0.6 Å above it", "height_over_those_Å": 0.14, "Bader_charge_e": -1.28, "Löwdin_charge_e": -0.8, "O–V": {"length_Å": 2.023, "range_Å": [1.91, 2.08], "ICOHP_eV": -3.17, "ICOBI": 0.43}}], "lowest_and_highest_added_atom_over_the_starting_top_Å": [-2.25, 4.14], "mean_distance_to_the_nearest_like_added_atom_Å": {"O": 2.7}, "the_surface's_atoms": [{"atoms": "6 V, bonded to 1 O of the added atoms", "rise_Å": 0.05, "Bader_charge_e": [1.63, 1.75], "change_of_Löwdin_charge_e": 0.11, "size_of_the_Hirshfeld_moment_μB": [1.18, 1.18], "back_bonds_an_atom": {"before": 6.0, "kept": 5.0, "lost_in_the_exchange": 1.0}, "kept_back_bonds": {"to": "N", "length_Å": [2.066, 2.069], "ICOHP_eV": [-3.1, -3.2], "ICOBI": [0.421, 0.458]}}, {"atoms": "3 V, bonded to 2 O of the added atoms", "rise_Å": 0.02, "Bader_charge_e": [1.62, 1.81], "change_of_Löwdin_charge_e": 0.17, "size_of_the_Hirshfeld_moment_μB": [1.18, 1.14], "back_bonds_an_atom": {"before": 6.0, "kept": 4.0, "lost_in_the_exchange": 2.0}, "kept_back_bonds": {"to": "N", "length_Å": [2.067, 2.04], "ICOHP_eV": [-3.07, -3.51], "ICOBI": [0.413, 0.527]}}, {"atoms": "1 lifted V, bonded to 3 O of the added atoms", "rise_Å": 1.91, "Bader_charge_e": [1.71, 2.08], "change_of_Löwdin_charge_e": 0.31, "size_of_the_Hirshfeld_moment_μB": [0.93, 0.2], "back_bonds_an_atom": {"before": 5.0, "kept": 1.0, "lost_in_the_exchange": 4.0}, "kept_back_bonds": {"to": "N", "length_Å": [2.056, 1.748], "ICOHP_eV": [-3.41, -6.79], "ICOBI": [0.545, 1.317]}}, {"atoms": "3 V, bonded to 4 O of the added atoms", "rise_Å": 0.52, "Bader_charge_e": [1.71, 1.9], "change_of_Löwdin_charge_e": 0.25, "size_of_the_Hirshfeld_moment_μB": [0.84, 1.52], "back_bonds_an_atom": {"before": 5.0, "kept": 1.3, "broken": 0.3, "lost_in_the_exchange": 3.3}, "kept_back_bonds": {"to": "N", "length_Å": [2.002, 2.085], "ICOHP_eV": [-3.67, -2.87], "ICOBI": [0.606, 0.418]}}, {"atoms": "2 lifted V, bonded to 4 O of the added atoms", "rise_Å": 2.28, "Bader_charge_e": [1.68, 2.15], "change_of_Löwdin_charge_e": 0.41, "size_of_the_Hirshfeld_moment_μB": [1.23, 0.69], "back_bonds_an_atom": {"before": 5.0, "kept": 0.0, "broken": 1.5, "lost_in_the_exchange": 3.5}}, {"atoms": "2 V, bonded to 5 O of the added atoms", "rise_Å": 0.41, "Bader_charge_e": [1.71, 1.98], "change_of_Löwdin_charge_e": 0.26, "size_of_the_Hirshfeld_moment_μB": [0.89, 1.1], "back_bonds_an_atom": {"before": 5.0, "kept": 0.5, "broken": 0.5, "lost_in_the_exchange": 4.0}, "kept_back_bonds": {"to": "N", "length_Å": [1.947, 2.105], "ICOHP_eV": [-3.91, -2.62], "ICOBI": [0.665, 0.366]}}], "broken_back_bonds_in_the_cell": 5, "the_cell's_net_and_summed_absolute_moments_μB": {"before": [5.45, 36.8], "after": [1.58, 37.4], "note": "19.1 of that last sum lies on the held atoms at the slab's back, and not in the modified layer."}}, "levels_eV": {"work_function_before_and_after": {"r²SCAN+rVV10": [3.64, 5.85], "RPBE": [3.5, 5.4], "rev-vdW-DF2": [4.04, 5.74]}, "its_change": {"r²SCAN+rVV10": 2.21, "RPBE": 1.9, "rev-vdW-DF2": 1.7}}, "other_structures": {"others_that_r²SCAN+rVV10_relaxed_to_within_0.01_to_0.2_eV_a_cell": 3, "some_with_other_sites_or_bonds (which needn't be the next lowest)": [{"r²SCAN+rVV10_energy_above_this_one_eV_a_cell": 0.13, "added_atoms": "5 O bonded to 2 V; 5 O bonded to 3 V; 4 O bonded to 4 V, with at least one of those over 0.6 Å above it; 1 O bonded to 1 V; 1 O bonded to 5 V. Broken bonds of the surface's own: 5."}, {"r²SCAN+rVV10_energy_above_this_one_eV_a_cell": 0.16, "added_atoms": "4 O bonded to 2 V; 4 O bonded to 3 V; 4 O bonded to 4 V, with at least one of those over 0.6 Å above it; 2 O bonded to 1 V; 1 O bonded to 5 V; 1 O bonded to 6 V, with at least one of those over 0.6 Å above it. Broken bonds of the surface's own: 6."}, {"r²SCAN+rVV10_energy_above_this_one_eV_a_cell": 0.22, "added_atoms": "5 O bonded to 3 V; 4 O bonded to 2 V; 4 O bonded to 4 V, with at least one of those over 0.6 Å above it; 2 O bonded to 1 V; 1 O bonded to 5 V. Broken bonds of the surface's own: 5."}]}, "structure": {"about": "Relaxed in r²SCAN+rVV10, in Cartesian Å, and without its 16 deepest atoms.", "cell": [[8.183, 0.0, 0.0], [0.0, 8.183, 0.0], [0.0, 0.0, 26.0]], "added": ["O 0.01 1.95 12.48", "O 1.93 1.85 10.52", "O 6.21 6.08 10.51", "O 2.07 6.18 10.37", "O 7.72 3.55 10.29", "O 4.44 0.28 10.26", "O 4.51 3.85 10.24", "O 7.63 0.48 10.23", "O 2.01 8.09 8.30", "O 2.03 4.23 8.25", "O 0.21 6.18 8.22", "O 6.25 8.06 8.20", "O 3.87 6.01 8.18", "O 3.93 2.15 8.17", "O 0.03 2.03 8.09", "O 6.12 2.04 6.09"], "others": ["V 0.24 1.96 10.93", "V 6.10 4.40 10.02", "V 5.99 7.76 9.98", "V 3.08 1.07 9.37", "V 2.07 6.12 8.80", "V 4.12 4.06 8.31", "V 8.18 4.00 8.29", "N 6.13 4.27 8.27", "V 8.14 0.16 8.26", "V 6.12 4.24 6.31", "V 4.06 6.18 6.27", "V 6.09 8.04 6.26", "V 0.04 6.15 6.25", "V 2.05 4.13 6.23", "V 2.08 8.15 6.22", "V 3.96 1.99 6.20", "N 6.13 6.15 6.18", "V 0.17 2.04 6.18", "N 4.10 4.08 6.17", "N 8.17 4.09 6.17", "N 4.10 8.18 6.17", "N 8.17 0.01 6.16", "N 2.05 2.04 6.15", "N 2.05 6.14 6.13", "V 4.09 4.09 4.05", "V 6.14 6.14 4.05", "V 4.09 0.00 4.05", "V 6.14 2.05 4.05", "V 0.00 4.09 4.05", "V 2.05 6.14 4.05", "V 0.00 0.00 4.05", "V 2.05 2.05 4.05", "N 6.14 4.09 4.05", "N 0.00 6.14 4.05", "N 6.14 0.00 4.05", "N 0.00 2.05 4.05", "N 2.05 4.09 4.05", "N 4.09 6.14 4.05", "N 2.05 0.00 4.05", "N 4.09 2.05 4.05"]}, "notes_on_the_results": {"doubts": ["In r²SCAN+rVV10 the program warned of: unconfirmed state.", "In RPBE the program warned of: unconfirmed state.", "In rev-vdW-DF2 the program warned of: unconfirmed state.", "Of the starting surface: It's magnetic in r²SCAN+rVV10 (36.8 μB over all atoms) but hardly or not at all in rev-vdW-DF2, so that may be r²SCAN's known excess of magnetism.", "Of the starting surface: In r²SCAN+rVV10 the program warned of: unconfirmed state.", "Of the starting surface: In RPBE the program warned of: unconfirmed state.", "Of the starting surface: In rev-vdW-DF2 the program warned of: unconfirmed state.", "An added atom is bonded to a held one, so the slab is thin for this layer."]}, "run_times": ["r²SCAN+rVV10 relaxation of the starting surface in our DFT code, with other functionals' single points (64 atoms): 5,488 s on 16 vCPUs (AMD EPYC).", "r²SCAN+rVV10 relaxations of a gas in our DFT code, with other functionals' single points, 9 runs (1 to 4 atoms): 29 to 3,866 s each on 8 vCPUs (AMD EPYC, AMD EPYC 9755).", "relaxations with the treatment undone, on the learned potential PET-MAD-S (1.6): 60 s on 32 vCPUs (Intel Xeon 6975P-C).", "r²SCAN+rVV10 relaxations of the surfaces that products leave behind, in our DFT code, with other functionals' single points, 2 runs (63 to 70 atoms): 2,286 to 16,427 s each on 32 vCPUs (AMD EPYC, AMD EPYC 9755).", "basin hopping on the learned potentials PET-MAD-XS and PET-MAD-S (1.6), 3 runs (72 atoms): 1,645 to 2,242 s each on 16 vCPUs (AMD EPYC, Intel Xeon).", "random changes to structures, with no calculation, 2 runs: 9 to 11 s each on 4 vCPUs (AMD EPYC).", "relaxations with a learned potential, and not DFT, 4 runs (72 atoms): 1 to 30 s each on one shared H100.", "r²SCAN+rVV10 relaxations of a coverage's candidates in our DFT code, with other functionals' single points, 2 runs (72 atoms): 11,944 to 13,635 s each on 32 vCPUs (AMD EPYC, Intel Xeon 6975P-C).", "a look for atoms to remove, on the learned potential PET-MAD-S (1.6): 35 s on 32 vCPUs (AMD EPYC 9755)."]}